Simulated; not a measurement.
{"material": "amorphous SiO₂/largely crystalline HfO₂ with an oxide layer of 50% Pm and 50% Sm, at 10.9×10¹⁴ cations/cm²", "family": "thinner and thicker dipole layers between amorphous silica and largely crystalline hafnia", "design": {"dopant": "Pm", "codopant": "Sm", "share": 50, "cations": 12}, "added_cations_1e14_per_cm2": {"Pm": 5.44, "Sm": 5.44}, "method": "Learned potentials made this structure. NEP89 quenched the two films, and PET-MAD relaxed them, and then, with every mass set to 25 u, melted the middle of the stack at 5000 K, held it at 3200 K for 4.5 ps, cooled it to 1400 K in 9 ps and then to 100 K, and relaxed it. r²SCAN in our DFT code at 500 eV (PAW, Γ point, dipole correction) then relaxed it for up to 12 steps, towards 0.12 eV/Å. Atoms tagged 0 stayed where the potentials put them, and those tagged 2 moved as one body. The undoped stacks' and crystalline oxides' values were calculated beforehand in our DFT code, with the same PAW files. A threshold shift is the vacuum step of a blank, which is the same stack with a layer of HfO₂, less this stack's. The learned potential is poor for open 4f shells, so it melted La in place of Pm, and only the DFT relaxation tells the two apart. There Pm is trivalent, with its 4f electrons held in the core, so their levels are left out of the gap. The learned potential is poor for open 4f shells, so it melted Y in place of Sm, and only the DFT relaxation tells the two apart. There Sm is trivalent, with its 4f electrons held in the core, so their levels are left out of the gap. The blank's layer has as many cations as this one. What HSE06 adds to the blank is taken from a blank with eight. No cell was tested for whether bonds still join the silica to the hafnia.", "check_against_measurements": "At this dose the method failed its check. With La, Al and Y, mean shifts from the blank were 0.37 V off, where predicting no shift gives 0.29, though the three came out in the measured order. From the stack with no layer, which wasn't the check's zero, they were 0.20 V off. The measured values were interpolated or scaled from other doses, and the other elements and quantities are unchecked at this one. No measured shift was compared for Pm. No measured shift was compared for Sm.", "limits": "There is no silicon channel, gate metal or fixed charge, and the layer was put at the interface by hand. The potentials have no explicit long-range electrostatics. PET-MAD's energies favour large dipoles more than r²SCAN's do, so it probably exaggerates differences between layers. The slab's free faces can set its gap. The melt's height is fixed by an assumed volume for each oxide, which the added thickness mostly repeats.", "note": "This is one small glass. Its step scatters from glass to glass by 0.6 to 1.2 V, depending on the layer, so only the mean of many is a prediction. A state's shares are as our DFT code divides it among the atoms, and another division would give other shares.", "caution": "Some of these results are doubtful; see the notes after them.", "zero_of_the_shifts": "The blank only adds HfO₂ to HfO₂, which should shift nothing, yet its vacuum step lies 0.41 ± 0.05 V from that of the stack with no layer, for an unknown cause. So the zero of these shifts is unsure by about that much, and those from the blank were mostly more negative than the measured ones.", "threshold_shift_of_all_cells_V": {"mean": -0.766, "standard_error": 0.071, "cells": 128, "mean_from_the_stack_with_no_layer": -0.356}, "r2SCAN": {"vacuum_step_hafnia_less_silica_eV": -0.291, "slab_gap_eV": 3.725, "highest_filled_state_shares": {"O": 0.94, "Si": 0.0, "Hf": 0.0, "Pm": 0.04, "Sm": 0.02}, "lowest_empty_state_shares": {"O": 0.68, "Si": 0.3, "Hf": 0.0, "Pm": 0.01, "Sm": 0.01}, "threshold_shift_V": -1.701, "largest_force_left_eV_per_angstrom": 0.11, "dopants": {"Pm": {"effective_coordination_number": 5.76, "oxygen_bond_angstrom": 2.385, "share_of_its_oxygens_on_Si": 0.43, "share_of_its_oxygens_on_Hf": 0.43}, "Sm": {"effective_coordination_number": 5.48, "oxygen_bond_angstrom": 2.322, "share_of_its_oxygens_on_Si": 0.58, "share_of_its_oxygens_on_Hf": 0.36}}, "Si_O_Si_bridges": 40, "oxygens_on_one_Si": 16, "O_O_bonds": 0}, "structure_from_the_learned_potentials": {"cell_angstrom": [10.5, 10.5, 32.0], "elements": "O O Si O Si Si Si O O O O Si O O O O O O O Si O Si O Si O Si Si O O Si O Si O O O O O Si O O Si O Si Si O O Si O O O O Si Si O O O Si O Si O O O O O O O O Si O Si Si O Hf O O Hf O Hf O O Hf O Hf O O O O O Hf Hf O O Hf O O O O Hf O O Hf O O O O O O O Hf Hf O O O O Hf O Hf O Hf Hf O O Hf Hf Hf O O Hf O O Hf O Hf O O O O Hf O Hf O O O O O Pm Pm O O O O O O O O O O Pm Pm O Pm O Sm O Sm O Sm Pm Sm Sm Sm O O O", "tags": "011100011011011010010101011011011011110001000101111110110001100010011101221111111222212112211211212112111122122121222221122211212222211122112121111111111111111111111111111111", "positions_angstrom": [[1.367, 3.552, 9.484], [8.471, 5.54, 12.779], [6.778, 5.016, 9.97], [2.146, 2.861, 12.133], [2.68, 0.043, 7.689], [1.785, 3.06, 7.988], [7.221, 2.867, 6.373], [5.201, 0.25, 10.979], [7.075, 9.442, 12.171], [1.906, 1.447, 7.921], [4.102, 0.241, 15.852], [3.88, 10.071, 11.696], [5.672, 4.278, 9.076], [8.662, 0.533, 13.523], [6.234, 0.402, 14.367], [3.459, 10.0, 9.035], [0.301, 4.648, 11.664], [0.466, 3.497, 7.063], [2.461, 7.602, 9.015], [9.737, 4.398, 12.836], [6.526, 1.433, 5.972], [1.442, 8.068, 13.75], [8.234, 2.994, 7.725], [6.806, 10.414, 10.868], [9.153, 5.465, 6.995], [7.416, 9.958, 13.694], [9.024, 1.336, 12.127], [6.089, 9.77, 7.206], [7.754, 1.2, 11.128], [4.594, 0.635, 14.376], [8.081, 5.749, 9.314], [0.898, 9.979, 11.235], [7.169, 4.005, 11.217], [5.876, 3.805, 6.586], [10.012, 4.452, 14.411], [2.406, 0.128, 11.295], [6.169, 6.124, 11.112], [1.71, 4.03, 11.037], [10.291, 7.312, 8.308], [7.688, 7.738, 7.784], [4.943, 3.433, 7.897], [9.172, 2.855, 12.655], [8.811, 6.591, 8.116], [9.366, 3.856, 6.843], [3.839, 0.305, 6.542], [3.88, 8.486, 11.175], [5.399, 0.698, 6.938], [1.767, 2.289, 14.822], [5.917, 5.282, 13.55], [8.173, 9.241, 17.86], [4.049, 10.058, 13.281], [8.768, 0.239, 17.723], [6.924, 5.21, 12.324], [5.242, 8.067, 8.996], [4.178, 2.088, 13.792], [10.248, 7.367, 16.698], [3.756, 8.474, 9.567], [8.5, 3.417, 5.454], [6.584, 8.789, 8.373], [2.85, 5.14, 10.992], [0.832, 8.959, 12.491], [1.533, 9.385, 7.393], [3.312, 3.668, 7.686], [7.314, 9.8, 9.422], [1.704, 9.17, 17.705], [0.505, 9.265, 9.786], [5.182, 1.82, 8.128], [1.225, 8.065, 16.603], [7.711, 8.758, 14.681], [2.748, 2.925, 13.685], [1.046, 8.33, 8.572], [10.338, 0.695, 11.453], [8.454, 9.556, 25.012], [4.956, 0.492, 26.539], [1.455, 6.95, 22.495], [1.459, 10.28, 21.071], [1.482, 9.502, 22.847], [5.036, 5.29, 21.028], [10.148, 9.259, 20.802], [4.928, 9.234, 22.834], [10.105, 2.725, 22.489], [10.202, 5.424, 24.731], [1.45, 4.305, 25.016], [3.204, 0.168, 24.728], [3.202, 5.416, 24.721], [8.485, 9.294, 22.84], [10.204, 0.174, 24.72], [6.675, 3.942, 21.003], [3.313, 3.41, 18.712], [6.704, 6.892, 26.113], [1.452, 0.49, 26.54], [6.797, 9.327, 20.86], [4.898, 0.337, 20.528], [1.45, 2.933, 26.49], [4.954, 9.824, 18.767], [2.339, 6.88, 16.693], [4.949, 2.934, 26.494], [8.402, 5.252, 21.148], [3.202, 2.89, 24.534], [1.342, 8.973, 15.173], [6.689, 2.549, 22.439], [8.451, 5.744, 26.546], [0.23, 1.362, 21.192], [10.087, 3.921, 20.912], [3.376, 6.566, 20.65], [3.171, 9.17, 20.69], [10.203, 8.147, 24.533], [6.703, 8.145, 24.529], [6.67, 7.966, 22.354], [10.204, 6.894, 26.118], [4.953, 5.743, 26.535], [5.001, 6.721, 22.56], [10.204, 2.898, 24.532], [8.454, 4.011, 22.889], [3.204, 6.889, 26.109], [3.203, 8.142, 24.525], [10.205, 1.641, 26.114], [6.705, 0.173, 24.722], [6.704, 1.639, 26.118], [3.371, 2.707, 22.441], [8.452, 1.456, 22.551], [8.454, 0.491, 26.54], [1.453, 9.556, 25.011], [3.204, 1.639, 26.118], [10.093, 7.847, 22.338], [4.953, 4.037, 22.865], [8.453, 8.186, 26.486], [3.335, 7.906, 22.361], [4.952, 8.184, 26.483], [8.455, 2.932, 26.488], [4.953, 4.301, 25.015], [6.704, 5.42, 24.724], [8.454, 4.308, 25.018], [4.667, 1.957, 19.293], [5.012, 1.479, 22.475], [8.386, 6.755, 22.647], [1.456, 8.184, 26.484], [4.955, 9.555, 25.012], [1.472, 3.72, 22.828], [8.417, 0.027, 21.086], [1.455, 5.743, 26.542], [10.019, 0.618, 16.762], [6.698, 2.894, 24.537], [3.498, 3.987, 16.838], [3.041, 4.505, 13.983], [3.686, 7.812, 18.601], [6.766, 2.956, 18.726], [2.923, 1.178, 21.188], [2.929, 7.549, 13.548], [9.022, 0.948, 19.193], [1.91, 1.879, 18.265], [9.983, 6.538, 20.689], [6.742, 6.536, 20.672], [6.787, 1.316, 20.666], [5.506, 7.574, 17.192], [6.722, 3.517, 16.432], [0.456, 6.84, 14.004], [8.326, 6.897, 18.267], [1.403, 4.74, 16.02], [4.988, 4.815, 18.952], [8.638, 2.627, 15.529], [1.558, 4.501, 18.9], [1.784, 0.65, 16.484], [10.066, 3.494, 16.959], [3.921, 6.025, 12.55], [7.732, 6.086, 16.285], [8.964, 6.925, 14.815], [5.438, 5.296, 16.146], [6.045, 9.673, 16.915], [1.433, 5.314, 20.984], [0.018, 2.849, 18.93], [8.366, 4.726, 19.129], [3.341, 3.945, 20.859], [7.463, 1.029, 17.096]]}, "structure_after_r2SCAN": {"cell_angstrom": [10.5, 10.5, 32.0], "elements": "O O Si O Si Si Si O O O O Si O O O O O O O Si O Si O Si O Si Si O O Si O Si O O O O O Si O O Si O Si Si O O Si O O O O Si Si O O O Si O Si O O O O O O O O Si O Si Si O Hf O O Hf O Hf O O Hf O Hf O O O O O Hf Hf O O Hf O O O O Hf O O Hf O O O O O O O Hf Hf O O O O Hf O Hf O Hf Hf O O Hf Hf Hf O O Hf O O Hf O Hf O O O O Hf O Hf O O O O O Pm Pm O O O O O O O O O O Pm Pm O Pm O Sm O Sm O Sm Pm Sm Sm Sm O O O", "tags": "011100011011011010010101011011011011110001000101111110110001100010011101221111111222212112211211212112111122122121222221122211212222211122112121111111111111111111111111111111", "positions_angstrom": [[1.367, 3.552, 9.484], [8.558, 5.59, 12.648], [6.773, 5.024, 9.978], [2.336, 2.936, 11.977], [2.68, 0.043, 7.689], [1.785, 3.06, 7.988], [7.221, 2.867, 6.373], [5.212, 0.335, 10.88], [7.088, 9.502, 12.094], [1.906, 1.447, 7.921], [4.225, 0.419, 15.709], [3.892, 10.175, 11.622], [5.672, 4.278, 9.076], [8.756, 0.57, 13.409], [6.337, 0.541, 14.214], [3.459, 10.0, 9.035], [0.39, 4.688, 11.637], [0.466, 3.497, 7.063], [2.461, 7.602, 9.015], [9.81, 4.454, 12.792], [6.526, 1.433, 5.972], [1.468, 8.141, 13.71], [8.234, 2.994, 7.725], [6.808, 10.488, 10.817], [9.153, 5.465, 6.995], [7.478, 10.041, 13.587], [9.063, 1.408, 12.021], [6.089, 9.77, 7.206], [7.764, 1.276, 11.055], [4.712, 0.835, 14.249], [8.081, 5.749, 9.314], [0.902, 10.036, 11.204], [7.137, 4.022, 11.233], [5.876, 3.805, 6.586], [10.039, 4.51, 14.367], [2.404, 0.179, 11.223], [6.216, 6.17, 11.091], [1.798, 4.123, 10.974], [10.291, 7.312, 8.308], [7.688, 7.738, 7.784], [4.943, 3.433, 7.897], [9.223, 2.911, 12.592], [8.811, 6.591, 8.116], [9.366, 3.856, 6.843], [3.839, 0.305, 6.542], [3.916, 8.566, 11.162], [5.399, 0.698, 6.938], [1.877, 2.352, 14.598], [6.051, 5.421, 13.588], [8.304, 9.167, 17.643], [4.086, 10.27, 13.191], [8.91, 0.158, 17.482], [6.986, 5.269, 12.318], [5.242, 8.067, 8.996], [4.359, 2.303, 13.661], [10.354, 7.336, 16.697], [3.756, 8.474, 9.567], [8.5, 3.417, 5.454], [6.584, 8.789, 8.373], [2.889, 5.276, 10.874], [0.803, 9.075, 12.5], [1.533, 9.385, 7.393], [3.312, 3.668, 7.686], [7.314, 9.8, 9.422], [1.824, 9.127, 17.68], [0.505, 9.265, 9.786], [5.182, 1.82, 8.128], [1.315, 8.039, 16.574], [7.714, 8.846, 14.591], [2.876, 3.039, 13.537], [1.046, 8.33, 8.572], [10.365, 0.785, 11.322], [8.779, 9.439, 24.727], [5.281, 0.375, 26.254], [1.771, 6.944, 22.191], [1.761, 10.225, 20.751], [1.778, 9.479, 22.549], [5.359, 5.232, 20.685], [10.439, 9.219, 20.528], [5.252, 9.129, 22.58], [10.422, 2.64, 22.231], [10.526, 5.307, 24.445], [1.774, 4.188, 24.731], [3.529, 0.051, 24.442], [3.527, 5.299, 24.436], [8.792, 9.209, 22.557], [10.529, 0.056, 24.434], [6.983, 3.895, 20.702], [3.583, 3.3, 18.399], [7.028, 6.775, 25.827], [1.776, 0.373, 26.255], [7.085, 9.278, 20.602], [5.199, 0.316, 20.211], [1.774, 2.815, 26.205], [5.151, 9.712, 18.536], [2.4, 6.84, 16.609], [5.273, 2.817, 26.209], [8.708, 5.153, 20.905], [3.526, 2.773, 24.249], [1.356, 8.972, 15.163], [6.998, 2.481, 22.14], [8.776, 5.627, 26.261], [0.566, 1.337, 20.907], [10.397, 3.913, 20.73], [3.74, 6.537, 20.289], [3.457, 9.112, 20.438], [10.527, 8.03, 24.248], [7.027, 8.028, 24.244], [6.986, 7.885, 22.072], [10.528, 6.777, 25.833], [5.278, 5.626, 26.25], [5.326, 6.628, 22.224], [10.529, 2.78, 24.247], [8.742, 3.915, 22.622], [3.528, 6.772, 25.824], [3.528, 8.024, 24.24], [10.529, 1.523, 25.829], [7.029, 0.056, 24.437], [7.029, 1.521, 25.832], [3.699, 2.64, 22.148], [8.762, 1.386, 22.261], [8.779, 0.374, 26.255], [1.778, 9.438, 24.726], [3.528, 1.522, 25.833], [10.391, 7.807, 22.048], [5.273, 3.96, 22.564], [8.777, 8.069, 26.2], [3.668, 7.858, 22.067], [5.277, 8.067, 26.198], [8.78, 2.815, 26.203], [5.277, 4.184, 24.73], [7.029, 5.303, 24.439], [8.778, 4.19, 24.732], [4.998, 1.9, 18.956], [5.336, 1.403, 22.184], [8.704, 6.668, 22.375], [1.78, 8.067, 26.199], [5.279, 9.438, 24.726], [1.814, 3.625, 22.549], [8.697, -0.035, 20.807], [1.78, 5.626, 26.256], [10.082, 0.497, 16.419], [7.023, 2.777, 24.252], [3.698, 3.909, 16.536], [3.035, 4.628, 13.861], [3.786, 7.853, 18.352], [7.04, 2.953, 18.442], [3.246, 1.123, 20.894], [2.996, 7.798, 13.487], [9.327, 0.8, 18.935], [2.196, 1.774, 18.142], [10.228, 6.533, 20.36], [7.099, 6.495, 20.334], [7.104, 1.285, 20.345], [5.322, 7.53, 16.769], [7.113, 3.562, 16.21], [0.569, 6.848, 13.915], [8.653, 6.915, 18.294], [1.595, 4.718, 15.898], [5.347, 4.705, 18.574], [8.874, 2.53, 15.365], [1.856, 4.449, 18.549], [1.891, 0.687, 16.25], [10.454, 3.293, 16.659], [3.99, 6.193, 12.516], [7.785, 6.238, 16.415], [9.0, 6.928, 14.806], [5.653, 5.277, 16.147], [6.167, 9.582, 16.589], [1.769, 5.27, 20.686], [0.217, 2.792, 18.747], [8.743, 4.596, 18.886], [3.701, 3.874, 20.531], [7.64, 1.05, 16.952]]}, "notes_on_the_results": {"known_limit": "Where our DFT code holds a lanthanide's 4f shell in the core, it uses pslibrary's PAW files with an added f projector. That projector was set by agreement with VASP, so a repeat in VASP isn't wholly independent. "}, "run_times": ["melt and quench of 2 cells with the learned potential PET-MAD, 64 runs (174 atoms): 3,325 to 5,804 s each on 4 vCPUs (AMD EPYC, Intel Xeon).", "r²SCAN relaxation in our DFT code, 128 runs (174 atoms): 193 to 1,130 s each on 16 vCPUs (AMD EPYC, Intel Xeon).", "HSE06 single point in our DFT code, 4 runs (174 atoms): 570 to 1,102 s each on 16 vCPUs (AMD EPYC, Intel Xeon)."]}